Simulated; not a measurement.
{"series": "Hyperfine couplings: oxygen vacancies in amorphous InGaZnO₄", "what_changes": "the rate at which its melt was cooled, of whose effect the cells' later ageing undoes a part", "about": "These values are gathered from the members' own records, and the series may have further members that aren't given here. A pair of members is compared in the methods that have both. The methods disagree on it if two put it in opposite orders, each by more than any stated margin, and it's otherwise too close to tell if one is within that margin. Signs are counted likewise. A percentage is null where the mean size is within the margin. Agreement between methods doesn't show that they're right.", "quantities": [{"quantity": "the mean over a film of the standard deviation of the whole ESR pattern at charge +1, in mT", "methods_and_checks": ["Plane-wave PAW DFT in VASP 6.6.1, with the potentials In_d, Ga_d_GW, Zn, O and H, at 450 eV, in a periodic amorphous cell of about 72 metal atoms, made self-consistent at the one k-point (¼, ¼, ¼). Each run begins with a rough one in PBEsol, which in a charged cell gives a BRMIX warning, as it starts from neutral atoms. Every run is a single point at a structure that r²SCAN relaxed in our DFT code, in a cell that a learned potential had quenched. A defect's structure is a minimum from a search about one site. It needn't be the lowest there, nor its charge the stable one. The cell has one defect for about 100 O, and a uniform background cancels any charge. Its O are matched to the perfect film's by the least movement, which also names any vacant site, and a distance from the defect is from the nearest of that site and its H. r²SCAN and LAK are meta-GGAs, and HSE06 is a screened hybrid. A hyperfine coupling, as ESR or ENDOR sees it, is between the cell's one unpaired electron and a nucleus, with the atoms at rest, scalar relativity and no spin–orbit coupling. It has an isotropic (Fermi contact) part and a dipolar one, and its principal values include both. The core's polarisation is included for O, and left out for the metals. The nuclear g-factors are 5.586 for ¹H, −0.758 for ¹⁷O, 1.231 for ¹¹⁵In, 1.344 for ⁶⁹Ga and 0.350 for ⁶⁷Zn, from PySCF's table. An atom's spin is that within its own sphere, so the atoms' spins add up to less than one, and H's small sphere holds only about 37% of a neutral H atom's. The spread is the share of the atoms over which the spin lies, by the participation ratio of their spins' sizes. The pattern's standard deviation is that in field of all the ESR lines together, resolved splittings included, from the couplings of all the cell's In, Ga and H, taken as those isotopes, over all directions, at a g of 2 and in a much greater field. It isn't one line's width, and where one nucleus gives most of it, ESR may see separate lines. In, Ga and Zn count as bonded to O within 2.65, 2.35 and 2.5 Å, and to H within 2.45, 2.2 and 2.25, and H to O within 1.3. Such a form is almost never the stable one, and many sites have none. Of about 2,100, 99% lay over the mean of the two neighbouring charges in HSE06, and a neutral H atom by 1.7 to 3.2 eV. In eight small radicals in r²SCAN, each element's largest principal values were on average within 3% of those of PySCF with all electrons. In another, whose spin lies in a p orbital of O, r²SCAN's isotropic part there was 50% too large, and HSE06's 4%. At a Zn with spin in its d shell, the core's term that is left out can exceed the isotropic coupling. In six defects' cells in r²SCAN, four k-points moved the largest isotropic coupling by at most 3%, though in three the gap closed, so a larger cell, which wasn't tried, might not hold the electron so. LAK's and HSE06's values are at r²SCAN's structure, and would differ at their own. No second code has repeated a film. Against the largest principal values at ten nuclei, of interstitial Zn in ZnSe, H in CaF₂, muonium in MgO and the radicals ZnH, GaO and InO, HSE06's median miss was 5%, with eight within 30%, which passes our bars of 15% and three quarters. r²SCAN's was 5%, and LAK's 6%. But the only Ga and In among them, in GaO and InO, were 46 and 68% too small in HSE06, 30 and 44% in r²SCAN, and 10 and 12% in LAK. We found no measured coupling of a vacancy, or in a film. Sites with no such form, which can be most of them, give no value. Two sites that lead to one form count once, and a quantity is over those that have it in all its methods. The methods share their atoms, so they can agree on a difference that is only the sample's scatter."], "members": [{"member": "cooled at 3 K/ps", "note": "Over 30 values, with a standard error of about 30.1. In 4, the form lies over another that a wider search found at its site. In 10, the form is shallow in r²SCAN, and may ionise in a larger cell.", "r²SCAN": 178.8, "LAK": 180.5, "HSE06": 192.0}, {"member": "cooled at 10 K/ps", "note": "Over 53 values, with a standard error of about 19.8. In 28, the form is shallow in r²SCAN, and may ionise in a larger cell. In 5, the form lies over another that a wider search found at its site. In 2, the form relaxes to another structure in HSE06, and ionises.", "r²SCAN": 182.2, "LAK": 182.8, "HSE06": 196.5}, {"member": "cooled at 270 K/ps", "note": "Over 26 values, with a standard error of about 30.4. In 9, the form is shallow in r²SCAN, and may ionise in a larger cell. In 4, the form lies over another that a wider search found at its site. In 1, the form relaxes to another structure in HSE06, and ionises. In 2, the form relaxes to another structure in HSE06.", "r²SCAN": 191.0, "LAK": 190.3, "HSE06": 205.0}], "agreement": {"margin": 43.0, "all methods": {"on_each_member's_sign": {"agree": 3, "disagree": 0}, "on_each_pair's_order": {"agree": 0, "disagree": 0, "too_close_to_tell": 3}}, "LAK against r²SCAN": {"on_each_member's_sign": {"agree": 3, "disagree": 0}, "on_each_pair's_order": {"agree": 0, "disagree": 0, "too_close_to_tell": 3}, "mean_difference": 0.533, "mean_absolute_difference_as_percent_of_the_mean_size": 0.5, "mean_absolute_difference_in_changes_between_members_as_percent_of_their_mean_size": null}, "HSE06 against r²SCAN": {"on_each_member's_sign": {"agree": 3, "disagree": 0}, "on_each_pair's_order": {"agree": 0, "disagree": 0, "too_close_to_tell": 3}, "mean_difference": 13.8, "mean_absolute_difference_as_percent_of_the_mean_size": 7.5, "mean_absolute_difference_in_changes_between_members_as_percent_of_their_mean_size": null}}}, {"quantity": "the mean over a film of ¹¹⁵In's isotropic coupling at the metal with the most spin at charge +1, in MHz", "methods_and_checks": ["Plane-wave PAW DFT in VASP 6.6.1, with the potentials In_d, Ga_d_GW, Zn, O and H, at 450 eV, in a periodic amorphous cell of about 72 metal atoms, made self-consistent at the one k-point (¼, ¼, ¼). Each run begins with a rough one in PBEsol, which in a charged cell gives a BRMIX warning, as it starts from neutral atoms. Every run is a single point at a structure that r²SCAN relaxed in our DFT code, in a cell that a learned potential had quenched. A defect's structure is a minimum from a search about one site. It needn't be the lowest there, nor its charge the stable one. The cell has one defect for about 100 O, and a uniform background cancels any charge. Its O are matched to the perfect film's by the least movement, which also names any vacant site, and a distance from the defect is from the nearest of that site and its H. r²SCAN and LAK are meta-GGAs, and HSE06 is a screened hybrid. A hyperfine coupling, as ESR or ENDOR sees it, is between the cell's one unpaired electron and a nucleus, with the atoms at rest, scalar relativity and no spin–orbit coupling. It has an isotropic (Fermi contact) part and a dipolar one, and its principal values include both. The core's polarisation is included for O, and left out for the metals. The nuclear g-factors are 5.586 for ¹H, −0.758 for ¹⁷O, 1.231 for ¹¹⁵In, 1.344 for ⁶⁹Ga and 0.350 for ⁶⁷Zn, from PySCF's table. An atom's spin is that within its own sphere, so the atoms' spins add up to less than one, and H's small sphere holds only about 37% of a neutral H atom's. The spread is the share of the atoms over which the spin lies, by the participation ratio of their spins' sizes. The pattern's standard deviation is that in field of all the ESR lines together, resolved splittings included, from the couplings of all the cell's In, Ga and H, taken as those isotopes, over all directions, at a g of 2 and in a much greater field. It isn't one line's width, and where one nucleus gives most of it, ESR may see separate lines. In, Ga and Zn count as bonded to O within 2.65, 2.35 and 2.5 Å, and to H within 2.45, 2.2 and 2.25, and H to O within 1.3. Such a form is almost never the stable one, and many sites have none. Of about 2,100, 99% lay over the mean of the two neighbouring charges in HSE06, and a neutral H atom by 1.7 to 3.2 eV. In eight small radicals in r²SCAN, each element's largest principal values were on average within 3% of those of PySCF with all electrons. In another, whose spin lies in a p orbital of O, r²SCAN's isotropic part there was 50% too large, and HSE06's 4%. At a Zn with spin in its d shell, the core's term that is left out can exceed the isotropic coupling. In six defects' cells in r²SCAN, four k-points moved the largest isotropic coupling by at most 3%, though in three the gap closed, so a larger cell, which wasn't tried, might not hold the electron so. LAK's and HSE06's values are at r²SCAN's structure, and would differ at their own. No second code has repeated a film. Against the largest principal values at ten nuclei, of interstitial Zn in ZnSe, H in CaF₂, muonium in MgO and the radicals ZnH, GaO and InO, HSE06's median miss was 5%, with eight within 30%, which passes our bars of 15% and three quarters. r²SCAN's was 5%, and LAK's 6%. But the only Ga and In among them, in GaO and InO, were 46 and 68% too small in HSE06, 30 and 44% in r²SCAN, and 10 and 12% in LAK. We found no measured coupling of a vacancy, or in a film. Sites with no such form, which can be most of them, give no value. Two sites that lead to one form count once, and a quantity is over those that have it in all its methods. The methods share their atoms, so they can agree on a difference that is only the sample's scatter."], "members": [{"member": "cooled at 3 K/ps", "note": "Over 11 values, with a standard error of about 441. In 6, the form is shallow in r²SCAN, and may ionise in a larger cell.", "r²SCAN": 3354.0, "LAK": 3388.0, "HSE06": 3655.0}, {"member": "cooled at 10 K/ps", "note": "Over 24 values, with a standard error of about 223. In 15, the form is shallow in r²SCAN, and may ionise in a larger cell. In 2, the form lies over another that a wider search found at its site. In 1, the form relaxes to another structure in HSE06, and ionises.", "r²SCAN": 2917.0, "LAK": 2943.0, "HSE06": 3191.0}, {"member": "cooled at 270 K/ps", "note": "Over 13 values, with a standard error of about 361. In 7, the form is shallow in r²SCAN, and may ionise in a larger cell. In 3, the form lies over another that a wider search found at its site. In 1, the form relaxes to another structure in HSE06.", "r²SCAN": 2930.0, "LAK": 2942.0, "HSE06": 3189.0}], "agreement": {"margin": 624.0, "all methods": {"on_each_member's_sign": {"agree": 3, "disagree": 0}, "on_each_pair's_order": {"agree": 0, "disagree": 0, "too_close_to_tell": 3}}, "LAK against r²SCAN": {"on_each_member's_sign": {"agree": 3, "disagree": 0}, "on_each_pair's_order": {"agree": 0, "disagree": 0, "too_close_to_tell": 3}, "mean_difference": 24.0, "mean_absolute_difference_as_percent_of_the_mean_size": 0.8, "mean_absolute_difference_in_changes_between_members_as_percent_of_their_mean_size": null}, "HSE06 against r²SCAN": {"on_each_member's_sign": {"agree": 3, "disagree": 0}, "on_each_pair's_order": {"agree": 0, "disagree": 0, "too_close_to_tell": 3}, "mean_difference": 278.0, "mean_absolute_difference_as_percent_of_the_mean_size": 9.1, "mean_absolute_difference_in_changes_between_members_as_percent_of_their_mean_size": null}}}, {"quantity": "the mean over a film of ⁶⁹Ga's isotropic coupling at the metal with the most spin at charge +1, in MHz", "methods_and_checks": ["Plane-wave PAW DFT in VASP 6.6.1, with the potentials In_d, Ga_d_GW, Zn, O and H, at 450 eV, in a periodic amorphous cell of about 72 metal atoms, made self-consistent at the one k-point (¼, ¼, ¼). Each run begins with a rough one in PBEsol, which in a charged cell gives a BRMIX warning, as it starts from neutral atoms. Every run is a single point at a structure that r²SCAN relaxed in our DFT code, in a cell that a learned potential had quenched. A defect's structure is a minimum from a search about one site. It needn't be the lowest there, nor its charge the stable one. The cell has one defect for about 100 O, and a uniform background cancels any charge. Its O are matched to the perfect film's by the least movement, which also names any vacant site, and a distance from the defect is from the nearest of that site and its H. r²SCAN and LAK are meta-GGAs, and HSE06 is a screened hybrid. A hyperfine coupling, as ESR or ENDOR sees it, is between the cell's one unpaired electron and a nucleus, with the atoms at rest, scalar relativity and no spin–orbit coupling. It has an isotropic (Fermi contact) part and a dipolar one, and its principal values include both. The core's polarisation is included for O, and left out for the metals. The nuclear g-factors are 5.586 for ¹H, −0.758 for ¹⁷O, 1.231 for ¹¹⁵In, 1.344 for ⁶⁹Ga and 0.350 for ⁶⁷Zn, from PySCF's table. An atom's spin is that within its own sphere, so the atoms' spins add up to less than one, and H's small sphere holds only about 37% of a neutral H atom's. The spread is the share of the atoms over which the spin lies, by the participation ratio of their spins' sizes. The pattern's standard deviation is that in field of all the ESR lines together, resolved splittings included, from the couplings of all the cell's In, Ga and H, taken as those isotopes, over all directions, at a g of 2 and in a much greater field. It isn't one line's width, and where one nucleus gives most of it, ESR may see separate lines. In, Ga and Zn count as bonded to O within 2.65, 2.35 and 2.5 Å, and to H within 2.45, 2.2 and 2.25, and H to O within 1.3. Such a form is almost never the stable one, and many sites have none. Of about 2,100, 99% lay over the mean of the two neighbouring charges in HSE06, and a neutral H atom by 1.7 to 3.2 eV. In eight small radicals in r²SCAN, each element's largest principal values were on average within 3% of those of PySCF with all electrons. In another, whose spin lies in a p orbital of O, r²SCAN's isotropic part there was 50% too large, and HSE06's 4%. At a Zn with spin in its d shell, the core's term that is left out can exceed the isotropic coupling. In six defects' cells in r²SCAN, four k-points moved the largest isotropic coupling by at most 3%, though in three the gap closed, so a larger cell, which wasn't tried, might not hold the electron so. LAK's and HSE06's values are at r²SCAN's structure, and would differ at their own. No second code has repeated a film. Against the largest principal values at ten nuclei, of interstitial Zn in ZnSe, H in CaF₂, muonium in MgO and the radicals ZnH, GaO and InO, HSE06's median miss was 5%, with eight within 30%, which passes our bars of 15% and three quarters. r²SCAN's was 5%, and LAK's 6%. But the only Ga and In among them, in GaO and InO, were 46 and 68% too small in HSE06, 30 and 44% in r²SCAN, and 10 and 12% in LAK. We found no measured coupling of a vacancy, or in a film. Sites with no such form, which can be most of them, give no value. Two sites that lead to one form count once, and a quantity is over those that have it in all its methods. The methods share their atoms, so they can agree on a difference that is only the sample's scatter."], "members": [{"member": "cooled at 3 K/ps", "note": "Over 19 values, with a standard error of about 159. In 4, the form lies over another that a wider search found at its site. In 4, the form is shallow in r²SCAN, and may ionise in a larger cell.", "r²SCAN": 1754.0, "LAK": 1832.0, "HSE06": 1819.0}, {"member": "cooled at 10 K/ps", "note": "Over 25 values, with a standard error of about 154. In 11, the form is shallow in r²SCAN, and may ionise in a larger cell. In 3, the form lies over another that a wider search found at its site. In 1, the form relaxes to another structure in HSE06, and ionises.", "r²SCAN": 1702.0, "LAK": 1783.0, "HSE06": 1767.0}, {"member": "cooled at 270 K/ps", "note": "Over 12 values, with a standard error of about 186. In 1, the form relaxes to another structure in HSE06, and ionises. In 1, the form lies over another that a wider search found at its site. In 1, the form relaxes to another structure in HSE06. In 2, the form is shallow in r²SCAN, and may ionise in a larger cell.", "r²SCAN": 1565.0, "LAK": 1614.0, "HSE06": 1591.0}], "agreement": {"margin": 262.0, "all methods": {"on_each_member's_sign": {"agree": 3, "disagree": 0}, "on_each_pair's_order": {"agree": 0, "disagree": 0, "too_close_to_tell": 3}}, "LAK against r²SCAN": {"on_each_member's_sign": {"agree": 3, "disagree": 0}, "on_each_pair's_order": {"agree": 0, "disagree": 0, "too_close_to_tell": 3}, "mean_difference": 69.3, "mean_absolute_difference_as_percent_of_the_mean_size": 4.1, "mean_absolute_difference_in_changes_between_members_as_percent_of_their_mean_size": null}, "HSE06 against r²SCAN": {"on_each_member's_sign": {"agree": 3, "disagree": 0}, "on_each_pair's_order": {"agree": 0, "disagree": 0, "too_close_to_tell": 3}, "mean_difference": 52.0, "mean_absolute_difference_as_percent_of_the_mean_size": 3.1, "mean_absolute_difference_in_changes_between_members_as_percent_of_their_mean_size": null}}}]}